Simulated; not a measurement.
{"formula": "Hf2Zn2In", "space_group": "P4/mbm", "property": "orbital make-up of the electronic states", "method": {"name": "r²SCAN, with Löwdin's projections of the states", "program": "our DFT code", "known_error": "In our tests on 61 crystals, our DFT code and VASP agreed within 0.05 eV on a centre and 1 point on a share nine times in ten, but another choice of orbitals often changes a share by 10 to 60% of itself, and typically moves a centre by 0.1 eV, or by 0.3 for an early metal's d and 0.7 for a metal's p."}, "notes": ["Our DFT code projects the states on free atoms' orbitals, made orthogonal by Löwdin's method, and our own script averages over energy, so counts and shares are approximate.", "A shell's centre is the mean energy of the middle 80% of its filled states, over all its element's atoms, and its marks are the means around their 10% and 90% points. Its count includes its share of the bonds, so a formally empty shell has one too.", "In our tests against measurement (in arXiv:1505.05245 and arXiv:2007.11150), r²SCAN put the d states of Zn and Cd 1.6 to 3.2 eV too high.", "Energies are from the Fermi level, and states are counted down to −17 eV. A shell may have gaps between its marks, so its centre is a mean and needn't be a level. Weight in a distant band can pull a mark far out, and the centre too.", "Densities of states are of both spins, and are converged to about 5%, except beside narrow peaks and in dips. Those at the Fermi level are averaged over about 0.1 eV, so beside a steep edge they take in its tail.", "The rest of the states lies in shells that aren't named, such as most elements' outer s, or in no orbital, as between the atoms. Most metals' empty p shells aren't projected on, so their neighbours' counts and shares take in part of that weight.", "These states are calculated without spin–orbit coupling, which would split Hf 5d and In 5p."], "values": {"filled_shells": {"Hf 5d": {"electrons_per_atom": 3.3, "centre_eV": -2.13, "lower_mark_eV": -6.1, "upper_mark_eV": -0.5}, "Zn 3d": {"electrons_per_atom": 9.9, "centre_eV": -7.76, "lower_mark_eV": -8.2, "upper_mark_eV": -7.4}, "In 5s": {"electrons_per_atom": 1.2, "centre_eV": -6.88, "lower_mark_eV": -9.1, "upper_mark_eV": -3.4}, "In 5p": {"electrons_per_atom": 3.0, "centre_eV": -3.25, "lower_mark_eV": -7.1, "upper_mark_eV": -1.1}}, "states_at_the_fermi_level_per_eV_per_atom": 0.46, "mean_states_per_eV_per_atom_in_ranges_from_the_fermi_level": {"−1.5 to 0 eV": 0.55, "−0.3 to 0 eV": 0.36, "0 to 0.3 eV": 0.58, "0 to 1.5 eV": 0.58}, "shares_at_the_fermi_level_percent": {"Hf 5d": 74, "In 5p": 7, "In 5s": 2, "Zn 3d": 1, "the rest": 16}, "states_at_the_fermi_level_per_eV_per_atom_of_its_element": {"Hf 5d": 0.84, "Zn 3d": 0.017, "In 5s": 0.041, "In 5p": 0.15}}, "structure": {"cell": {"a": 6.708, "c": 4.114}, "sites": [["Hf", "4g", 0.1663, 0.6663, 0], ["Zn", "4h", 0.3726, 0.8726, 0.5], ["In", "2b", 0, 0, 0.5]], "relaxed_in": "r²SCAN", "starting_structure": "a calculated one from the Alexandria database"}, "ground_state": {"method": "r²SCAN", "program": "our DFT code", "energy_above_hull_meV_per_atom": 16, "magnetic_order": "none"}, "notes_on_the_results": {"notes": ["Within 1.5 eV of the Fermi level the density of states, per eV and atom and averaged over about 0.1 eV, is highest (1.18) at the lower end of that range. Within 1.5 eV of the Fermi level it is lowest (0.32) at −0.60 eV.", "The remaining notes are on the crystal's structure and ground state.", "The crystal lies 16 meV per atom above another structure of this formula, one from OQMD in space group Cmmm."]}, "run_times": {"this_property": ["Our DFT code, r²SCAN single point with density of states (10 atoms, 324 k-points, 1,600-point k-mesh for the density of states): 19 s on 16 vCPUs (AMD EPYC)."]}}